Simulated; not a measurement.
{"formula": "Hg4TeSe3", "space_group": "Pmn2_1", "property": "surface energy and work function", "of": {"face": "(1 1 0)", "termination": "HgTe, with HgSe at 0.44 Å beneath it as cut"}, "method": {"name": "r²SCAN+rVV10 on a slab", "program": "dft", "known_error": "In our r²SCAN tests, work functions were 0.2 eV too low on average and up to 0.7 (37 faces of 16 crystals), and five elements' mean surface energies within 21% of measurement; compounds' are untested."}, "notes": ["The surface stress is rough: in our test on one face of a metal, it went from 0.8 to 1.9 N/m with the mesh and the thickness.", "The cut breaks 4.7 Hg–Se (2.67 to 2.68 Å) and 2.4 Hg–Te (2.80 Å) bonds per nm², for the two new faces together.", "The slab is bare and stoichiometric. A learned potential (PET-OMat) chose its cut and starting positions, from which r²SCAN+rVV10 relaxed it. A reconstruction may have been missed, and no other thickness was tried.", "The values leave out spin–orbit coupling.", "The remaining notes are on the crystal's structure and ground state.", "The ground state's band edges weren't searched for again with spin–orbit coupling, so its gap with that may be too wide. The ground state's two gaps alone don't show whether spin–orbit coupling has inverted the bands."], "caution": "Some of these results are doubtful; see the notes after them.", "structure": {"cell": {"a": 8.812, "b": 7.63, "c": 7.231}, "sites": [["Hg", "2a", 0, 0.1567, 0], ["Hg", "2a", 0, 0.8169, 0.4821], ["Hg", "4b", 0.2425, 0.661, 0.9761], ["Te", "2a", 0, 0.1645, 0.6102], ["Se", "2a", 0, 0.825, 0.1116], ["Se", "4b", 0.2473, 0.3343, 0.1078]], "relaxed_in": "r²SCAN+rVV10", "starting_structure": "a calculated one from the Alexandria database", "slab": {"atoms": 32, "thickness_A": 11.5, "surface_cell": {"a": 7.23, "b": 11.66, "gamma": 90.0}}}, "values": {"surface_energy_J_per_m2": 0.25, "work_function_eV": null, "tensile_surface_stress_averaged_over_directions_N_per_m": 0.3, "outer_atoms_move_out_from_slab_middle_A": {"Hg": -0.66, "Te": 0.26}}, "ground_state": {"method": "r²SCAN+rVV10", "program": "dft", "energy_above_hull_meV_per_atom": 27, "magnetic_order": "none"}, "notes_on_the_results": {"notes": ["The crystal has next to no gap, but the slab has one of 0.70 eV, and its Fermi level is taken at the middle of that. So its levels are unreliable, and aren't given as values.", "The atoms of so soft a crystal can stay where the learned potential left them, with forces under the limit, so the outer atoms' moves are unsure.", "Another cut of this face, which the learned potential puts about as low or lower, wasn't calculated to the end or failed a check.", "The remaining notes are on the crystal's structure and ground state.", "The ground state's bands, in r²SCAN+rVV10, touch or overlap only slightly, and that functional can close a real gap."]}, "run_times": {"this_property": ["The learned potential PET-OMat, first guess at the structure, which DFT may not use (16 atoms): 13 s on 4 vCPUs (AMD EPYC).", "The learned potential PET-OMat, screening and relaxations of candidate slabs, 4 runs (at most 112 atoms): from 57 s (1 face) to 6.2 min (13 faces) on 16 vCPUs (AMD EPYC), summing to 9.6 min.", "r²SCAN+rVV10 relaxation in a fixed cell, 4 runs (32 atoms, cell with vacuum): from 73 s (25 k-points, 6 steps) to 3.5 min (25 k-points, 11 steps) on 16 vCPUs, summing to 8.7 min.", "r²SCAN+rVV10 relaxation in a fixed cell (32 atoms, 25 k-points, cell with vacuum, 12 steps): 12 s on one H100 GPU.", "r²SCAN+rVV10 single point, 5 runs: from 36 s (16 atoms, 504 k-points) to 1.9 min (32 atoms, 56 k-points, cell with vacuum) on 16 vCPUs (AMD EPYC), summing to 6.3 min.", "r²SCAN+rVV10 single point (32 atoms, 40 k-points, cell with vacuum): 6.0 min on 4 vCPUs (Intel Xeon 6975P-C).", "r²SCAN+rVV10 single point, 2 runs (32 atoms, cell with vacuum): 5 s (56 k-points) and 6 s (64 k-points) on one H100 GPU.", "r²SCAN+rVV10 single point with band energies, 3 runs (32 atoms, cell with vacuum): from 56 s (56 k-points, bands at 16 k-points) to 4.1 min (40 k-points, bands at 14 k-points) on 16 vCPUs, summing to 7.5 min.", "Together these used 9.0 vCPU-hours and 23 s of an H100.", "These runs were for 5 cuts of its faces together."]}}